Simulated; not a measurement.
{"formula": "KZn(BH4)3", "space_group": "R3", "property": "orbital make-up of the electronic states", "method": {"name": "r²SCAN, with Löwdin's projections of the states", "program": "our DFT code", "known_error": "In our tests on 61 crystals, our DFT code and VASP agreed within 0.05 eV on a centre and 1 point on a share nine times in ten, but another choice of orbitals often changes a share by 10 to 60% of itself, and typically moves a centre by 0.1 eV, or by 0.3 for an early metal's d and 0.7 for a metal's p."}, "notes": ["Our DFT code projects the states on free atoms' orbitals, made orthogonal by Löwdin's method, and our own script averages over energy, so counts and shares are approximate.", "A shell's centre is the mean energy of the middle 80% of its filled states, over all its element's atoms, and its marks are the means around their 10% and 90% points. Its count includes its share of the bonds, so a formally empty shell has one too.", "In our tests against measurement (in arXiv:1505.05245 and arXiv:2007.11150), r²SCAN put the d states of Zn and Cd 1.6 to 3.2 eV too high.", "Energies are from the valence-band top, and states are counted down to −12 eV, or −17 for K 3p, Zn 3d and B 2p. A shell may have gaps between its marks, so its centre is a mean and needn't be a level. Weight in a distant band can pull a mark far out, and the centre too.", "The shares of the highest filled and the lowest empty state are means over any states that are degenerate with them. Those within 0.3 eV can differ, since a flatter band nearby can outweigh that state.", "The remaining notes are on the crystal's structure and ground state.", "The gap in r²SCAN is typically 20 to 30% too narrow, by our tests."], "caution": "Some of these results are doubtful; see the notes after them.", "values": {"filled_shells": {"K 3p": {"electrons_per_atom": 6.0, "centre_eV": -11.31, "lower_mark_eV": -11.3, "upper_mark_eV": -11.3}, "Zn 3d": {"electrons_per_atom": 10.0, "centre_eV": -4.58, "lower_mark_eV": -5.4, "upper_mark_eV": -3.3}, "B 2p": {"electrons_per_atom": 2.9, "centre_eV": -1.09, "lower_mark_eV": -2.9, "upper_mark_eV": -0.2}, "H 1s": {"electrons_per_atom": 1.0, "centre_eV": -2.45, "lower_mark_eV": -7.2, "upper_mark_eV": -0.3}}, "shares_within_0.3_eV_of_the_valence_band_top_percent": {"H 1s": 47, "B 2p": 45, "Zn 3d": 7, "the rest": 1}, "shares_within_0.3_eV_of_the_conduction_band_bottom_percent": {"B 2p": 28, "H 1s": 25, "the rest": 46}, "shares_of_the_highest_filled_state_percent": {"H 1s": 47, "B 2p": 45, "Zn 3d": 6, "the rest": 1}, "shares_of_the_lowest_empty_state_percent": {"H 1s": 29, "B 2p": 25, "the rest": 45}}, "structure": {"cell": {"a": 7.549, "c": 11.835}, "sites": [["K", "3a", 0, 0, -0.0112], ["Zn", "3a", 0, 0, 0.4935], ["B", "9b", 0.0306, 0.3882, 0.1545], ["H", "9b", 0.047, 0.2242, 0.576], ["H", "9b", 0.1171, 0.4401, 0.8441], ["H", "9b", 0.1519, 0.4469, 0.0731], ["H", "9b", 0.1882, 0.4432, 0.4609]], "relaxed_in": "r²SCAN", "starting_structure": "a measured one from the Crystallography Open Database"}, "ground_state": {"method": "r²SCAN", "program": "our DFT code", "energy_above_hull_meV_per_atom": 16, "magnetic_order": "none"}, "notes_on_the_results": {"notes": ["The highest energy at which K 3p holds most of the states is −11.25 eV, and the next band begins 3.30 eV above that.", "The rest of the states lies in shells that aren't named, such as most elements' outer s, or in no orbital, as between the atoms. At the conduction-band bottom it is so large that the named shells are a poor description. Most metals' empty p shells aren't projected on, so their neighbours' counts and shares take in part of that weight.", "The remaining notes are on the crystal's structure and ground state.", "Its volume ends 6% larger and its cell's c ends 8% longer than in the measured structure from which it began, which is beyond the usual error."]}, "run_times": {"this_property": ["Our DFT code, r²SCAN single point with density of states (17 atoms, 5×5×5 k-mesh, 10×10×10 k-mesh for the density of states): 17 s on 16 vCPUs (AMD EPYC)."]}}